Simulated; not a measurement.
{"formula": "Sr4YSe5", "space_group": "I4/m", "property": "optical response and colour of a metal", "method": {"name": "r²SCAN+rVV10", "program": "dft", "known_error": "In our tests on 21 metals, its reflectance near 633 nm missed the measured one by 4 percentage points in the median, but by 19 to 28 in copper, TiN and AuAl₂, and in an earlier test by 38 in VN."}, "notes": ["The spectrum is that of independent particles, without local fields or spin–orbit coupling. The free electrons' damping isn't calculated, but taken as 0.1 eV. The transitions between bands are smeared by 0.1 eV, and their lifetimes, which would smooth peaks and dips, are left out.", "A reflectance is a flat surface's at normal incidence, and the colour is that of its mirror reflection in daylight. They and ε are means over polarisations. The film is free-standing and has that mean ε, and the sunlight is AM1.5G. The sphere is far smaller than the wavelength, and a value for a range is a mean over photon energy.", "The lowest plasmon is taken as the first energy at which ε₁ rises through zero with an ε₂ under 2, or under 5 if that zero is sharp. The strongest peak of energy loss can lie far higher."], "structure": {"cell": {"a": 9.666, "c": 6.117}, "sites": [["Sr", "8h", 0.1997, 0.4036, 0], ["Y", "2a", 0, 0, 0], ["Se", "2b", 0, 0, 0.5], ["Se", "8h", 0.0959, 0.7132, 0]], "relaxed_in": "r²SCAN+rVV10", "starting_structure": "a calculated one from the Alexandria database"}, "values": {"unscreened_plasma_energy_of_free_electrons_eV": 2.68, "least_unscreened_plasma_energy_over_polarisations_eV": 2.54, "polarisation_of_plasmon_and_onset": "along c", "lowest_plasmon_eV": 1.3, "interband_onset_eV": null, "width_of_clear_window_above_plasmon_eV": 2.15, "reflectance_percent": {"450 nm": 15, "550 nm": 11, "633 nm": 8, "650 nm": 8}, "permittivity_at_633_nm": {"ε1": 3.2, "ε2": 0.31}, "interband_ε2": {"0.5 eV": 2.2, "0.75 eV": 1.6, "1 eV": 0.84, "1.25 eV": 0.58, "1.5 eV": 0.4, "2 eV": 0.21, "3 eV": 0.18, "5 eV": 5.7}, "colour_CIELAB": {"L*": 40, "a*": -2, "b*": -10, "C*": 10}, "sunlight_absorbed_by_an_opaque_piece_percent": 74, "daylight_through_a_10_nm_film_percent": 94, "width_of_hyperbolic_range_eV": 0.0, "absorption_of_a_small_sphere_in_water_um2_per_um3": {"400 to 700 nm": 1.1, "700 to 1350 nm": 18}, "mean_interband_ε2_from_800_to_2500_nm": 1.1}, "ground_state": {"method": "r²SCAN+rVV10", "program": "dft", "energy_above_hull_meV_per_atom": 36, "magnetic_order": "none"}, "notes_on_the_results": {"notes": ["The free electrons' plasma energy is 2.68 eV (2.5 across c and 2.9 along c). The plasmon is given for light polarised along c, where the crystal conducts best. With the transitions between bands, the lowest plasmon lies at 1.30 eV, where that polarisation's ε₁ rises through zero and ε₂, with the free electrons' part, is 0.51. By axis, the lowest plasmons are: 1.29 eV across c and 1.30 eV along c.", "For light polarised along c, the ε₂ of the transitions between bands is already over 1 at 0.3 eV, the lowest energy that is looked at, so no onset is given. But it falls under 1 higher up. Counting only energies below 5 eV, it stays there longest from 0.44 eV, and that stretch ends at 3.45 eV. It stays under 1 from the plasmon up to 3.45 eV, which is a clear window of 2.15 eV.", "Between 0.5 and 5 eV, a small sphere of it in water absorbs with its most prominent peak at 1.02 eV, where its cross-section for each volume is 75 μm² per μm³ and ε is −3.4 + 0.96i for the polarisation that absorbs most. The sphere's plasmon needs ε₁ near −3.5 and a small ε₂.", "From 7.87 eV to 7.97 eV, ε₁ is negative for one polarisation and positive for another. But to count as hyperbolic it has to be larger in size than ε₂ in both, and no such range is 0.05 eV wide. Within that stretch it comes nearest at 7.93 eV, where ε is −0.17 + 6.0i across c and 0.19 + 6.1i along c."]}, "run_times": {"this_property": ["r²SCAN+rVV10 single point with independent-particle optics (10 atoms, 256 k-points, 128-point k-mesh for the optics, 171 bands, k·p interpolation between the k-points): 32 s on 16 vCPUs (AMD EPYC)."]}}